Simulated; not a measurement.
{"formula": "BiF5", "space_group": "I4/m", "property": "band gap under pressure", "method": {"name": "r²SCAN+rVV10, from cells of slightly less and more volume with the shape and atoms relaxed, at 0 K", "program": "dft", "known_error": "In our tests of r²SCAN on nine mostly stiff crystals without moments, the gap's dE/d ln V was on average 1.0 eV from the measured one and its dE/dP 7 meV per GPa, though a soft crystal's error per GPa can be many times that."}, "notes": ["Its molecules, chains or layers are only weakly bound to one another, so the modulus, and any slope per GPa, is rough.", "The slopes leave out spin–orbit coupling, which can change them.", "The remaining notes are on the crystal's structure and ground state.", "The gap of a halide in r²SCAN+rVV10 is typically 25 to 35% too narrow, by our tests."], "caution": "The crystal's structure or ground state is in some doubt; see the notes after the results.", "values": {"gap_slope_with_pressure_meV_per_GPa": -45.4, "gap_slope_with_log_volume_eV": 1.01, "least_direct_gap_slope_with_log_volume_eV": 1.67, "hydrostatic_bulk_modulus_GPa": 22.1}, "structure": {"cell": {"a": 6.29, "c": 4.26}, "sites": [["Bi", "2a", 0, 0, 0], ["F", "2b", 0, 0, 0.5], ["F", "8h", 0.1019, 0.2954, 0]], "relaxed_in": "r²SCAN+rVV10", "starting_structure": "a measured one from the Crystallography Open Database"}, "ground_state": {"method": "r²SCAN+rVV10", "program": "dft", "energy_above_hull_meV_per_atom": 0, "band_gap_eV": 2.74, "band_gap_with_spin_orbit_eV": 2.78, "magnetic_order": "none"}, "notes_on_the_results": {"notes": ["With 2% less and more volume (steps of 0.02 in ln V), and the shape and atoms relaxed, the pressure changes by +0.49 and −0.40 GPa, which is a bulk modulus of 22.1 GPa. Each 1% of volume changes a by 0.46% and c by 0.07%.", "The r²SCAN+rVV10 gap changes by −20 meV when squeezed and by +20 meV when stretched, so dE/d ln V is 1.01 eV and dE/dP is −45.4 meV per GPa.", "The least direct gap changes by −35 meV when squeezed and by +32 meV when stretched, so its dE/d ln V is 1.67 eV and its dE/dP is −75.5 meV per GPa.", "The remaining notes are on the crystal's structure and ground state.", "Its volume ends 8% smaller than in the measured structure from which it began. The calculation leaves out thermal and zero-point expansion.", "Learned potentials relaxed some other structures of this formula and put them higher, and DFT didn't calculate them, so one may still be lower."]}, "run_times": {"this_property": ["r²SCAN+rVV10 relaxation in a fixed cell, 5 runs (6 atoms, 500 k-points): from 6 s (1 step) to 8 s (3 steps) on 16 vCPUs, summing to 32 s.", "r²SCAN+rVV10 single point with band energies, 3 runs (6 atoms, bands at 44 k-points): from 6 s to 8 s (both of those: 108 k-points) on 4 vCPUs (Intel Xeon), summing to 20 s.", "Together these used 9.9 vCPU-minutes."]}}